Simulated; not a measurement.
{"formula": "Nb2Mn3Ni", "space_group": "P6_3/mmc", "property": "magnetic moments under pressure", "method": {"name": "r²SCAN, from cells of slightly less and more volume with the shape and atoms relaxed, at 0 K", "program": "dft", "known_error": "In our tests of r²SCAN on three strongly magnetic metals, the net moment's fall with pressure was within 12% of the measured one in two of them, but three times too small in YFe₂, and in 29 crystals whose d ln m/d ln V was 1 or more, another meta-GGA found no magnetic order in half, and typically differed by a factor of two in the rest."}, "notes": ["r²SCAN can give V, Cr or Mn moments that are too large, or that the real metal lacks, and may then make it far too soft. In one test, on ten metals in which a third or more of the atoms were of those elements and had at least 1 μB, three bulk moduli were 24 to 43% below the measured ones, and the rest within 18%.", "The remaining notes are on the crystal's structure and ground state.", "r²SCAN can give a metal moments that are too large, or that the real one lacks, and can choose the wrong order."], "caution": "The crystal's structure or ground state is in some doubt; see the notes after the results.", "values": {"log_moment_slope_with_log_volume": 1.65, "hydrostatic_bulk_modulus_GPa": 132}, "structure": {"cell": {"a": 4.987, "c": 7.927}, "sites": [["Nb", "4f", "1/3", "2/3", 0.0658], ["Mn", "6h", 0.8293, 0.6586, 0.25], ["Ni", "2a", 0, 0, 0]], "relaxed_in": "r²SCAN", "starting_structure": "a calculated one from the Alexandria database"}, "ground_state": {"method": "r²SCAN", "program": "dft", "energy_above_hull_meV_per_atom": 31, "magnetic_order": "antiferromagnetic"}, "notes_on_the_results": {"notes": ["With 2% less and more volume (steps of 0.02 in ln V), and the shape and atoms relaxed, in the same magnetic order, the pressure changes by +2.71 and −2.57 GPa, which is a bulk modulus of 132 GPa. Each 1% of volume changes a by 0.41% and c by 0.18%.", "The integral of the spin density's size, which is 1.87 μB per atom, changes by −3.42% when squeezed and by +3.16% when stretched, so d ln m/d ln V is 1.65.", "The remaining notes are on the crystal's structure and ground state.", "In its magnetic order, a distortion strains the crystal by up to 1.3% and shifts atoms by up to 0.08 Å, which is averaged out in the structure that is given."]}, "run_times": {"this_property": ["r²SCAN relaxation in a fixed cell, 6 runs (24 atoms, 280 k-points, spin-polarised): from 58 s (1 step) to 2.1 min (5 steps) on 16 vCPUs (AMD EPYC), summing to 9.1 min."]}}